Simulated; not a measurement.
{"material": "amorphous Sb₁₅Se₅₁S₃₄", "family": "infrared chalcogenide glasses", "design": {"base": "Se", "second": "Sb", "second_percent": 15, "third": "S", "third_percent": 34, "fourth": null, "fourth_percent": 0}, "nominal_atomic_percent": {"S": 34.0, "Sb": 15.0, "Se": 51.0}, "method": "A learned potential (a NEP) made 4 melts of about 100 atoms at 1400 K. The DFT code then cooled them on r²SCAN+rVV10's own forces, from 1200 to 300 K at 14 K/ps under 0.3 GPa, at Γ, with large-core PAW datasets, a cutoff of 300 eV, a smearing of 0.15 eV, steps of 7 fs and a loose convergence of the electrons. It then relaxed the atoms and the volume at 0 K, with its usual datasets. The load was chosen to bring six trial glasses near their measured densities when a learned potential cooled them. So fast a quench leaves more disorder than a real glass has, and the composition may really crystallise or unmix. The DFT code calculated the cells in r²SCAN+rVV10 at Γ, without spin. A cell counts as relaxed if no force is over 0.15 eV/Å. A learned potential proposes how the ions follow a strain or a field, and directions in which it slides are pinned. That can leave one cell's modulus a fifth too high. The moduli are Voigt's averages, an upper bound. Neighbours are counted within 0.4 Å of the sum of their covalent radii but not across four-membered rings, and their means are over the atoms. The mean bond length averages each kind of bond's median. The formation energy is from the elements' crystals, in the same build and at the same cutoff but on their own k-meshes, with no correction. The electrons' responses are plain r²SCAN's. ε∞ and the Born charges are by perturbation theory, on a shifted 2×2×2 mesh. The spectrum is the DFT code's, of independent electrons on a 2×2×2 mesh, with the empty bands raised by HSE06's shift. Tauc's line is fitted where α is 100,000 to 400,000 per cm. The index is at 1550 nm, from that spectrum alone. The index leaves out the defects' absorption, below the Tauc gap or under 0.25 eV in r²SCAN. From that cut up to the foot of the range of Tauc's fit, or to 0.2 eV above the cut if that is higher, ε₂ is capped by a curve of Tauc's form, (1 − cut/E)², which is scaled to meet the spectrum there, so that ε₂ falls to zero with no step. That shape is a choice. The index's standard error holds the cut and the cap still. A nearly gapless cell's index can be a fifth from the others'. In plain r²SCAN the mean gap of the cells is 1.56 eV at Γ, but 1.46 eV on the spectrum's mesh, so a gap at Γ can overstate a cell's band gap.", "check_against_measurements": "None of these values has been checked against measurements.", "density_g_per_cm3": {"mean": 3.81, "standard_error": 0.031, "cells": 4}, "youngs_modulus_gpa": null, "refractive_index": {"mean": 2.52, "standard_error": 0.009, "cells": 4}, "static_dielectric_constant": {"mean": 9.12, "standard_error": 0.305, "cells": 4}, "tauc_gap_ev": null, "mean_coordination": {"mean": 2.161, "standard_error": 0.003, "cells": 4}, "mean_bond_length_angstrom": {"mean": 2.377, "standard_error": 0.004, "cells": 4}, "formation_energy_ev_per_atom": {"mean": -0.011, "standard_error": 0.002, "cells": 4}, "reuss_lower_bound_on_youngs_modulus_gpa": null, "neighbours": {"S": {"S": {"number": 0.578, "median_distance_angstrom": 2.056}, "Sb": {"number": 0.696, "median_distance_angstrom": 2.482}, "Se": {"number": 0.733, "median_distance_angstrom": 2.218}}, "Sb": {"S": {"number": 1.567, "median_distance_angstrom": 2.482}, "Se": {"number": 1.467, "median_distance_angstrom": 2.616}}, "Se": {"S": {"number": 0.488, "median_distance_angstrom": 2.218}, "Sb": {"number": 0.433, "median_distance_angstrom": 2.616}, "Se": {"number": 1.084, "median_distance_angstrom": 2.353}}}, "spectrum": {"note": "Near and below the gap it includes the defect states that so fast a quench leaves. There one cell's transition can dominate, and so coarse a mesh can exaggerate it.", "photon_energy_ev": [0.7, 1.2, 1.7, 2.2, 2.7, 3.2, 3.7, 4.2, 4.7], "epsilon_2": [0.0, 0.0, 0.0, 0.621, 3.899, 5.912, 7.44, 8.066, 7.905]}, "each_cells_hse06_gap_between_levels_at_gamma_ev": [2.22, 2.102, 2.224, 1.942], "hse06_shift_of_the_spectrum_ev": 0.585, "each_cells_refractive_index": [2.493, 2.524, 2.531, 2.533], "notes_on_the_results": {"why_null": "Values of tauc_gap_ev that aren't known to be sound are left out. Values of youngs_modulus_gpa and reuss_lower_bound_on_youngs_modulus_gpa that aren't known to be sound are left out.", "remarks": ["HSE06's highest filled and lowest empty levels at Γ may be a defect's.", "HSE06's shift is how much further apart it puts the six levels on each side of the gap, on average, than r²SCAN does.", "Tauc's line is fitted to the cells' mean r²SCAN spectrum of independent electrons, raised by HSE06's shift, where α is 100,000 to 400,000 cm⁻¹.", "The cells that have a spectrum have a mean density of 3.810 g/cm³.", "The index depends on the place and the shape of its cut. With a linear ramp from 0.2 eV below the cut to 0.2 eV above it, in place of the cap, it would be 2.520."]}, "run_times": ["melt and quench on a learned NEP in LAMMPS, and an anneal on PET-MAD-S 1.6, of which only 4 hot melts are used here, 6 runs (96 to 104 atoms): 1,198 to 1,340 s each on 4 vCPUs (AMD EPYC).", "r²SCAN+rVV10 dynamics in the DFT code, for one of a quench's four stages, 16 runs (96 to 104 atoms): 258 to 519 s each on one H100.", "r²SCAN+rVV10 relaxation, 4 runs (96 to 104 atoms): 133 to 472 s each on 8 vCPUs (AMD EPYC).", "r²SCAN optical spectrum and HSE06 levels in the DFT code, 4 runs (96 to 104 atoms): 104 to 291 s each on 16 vCPUs (AMD EPYC, Intel Xeon).", "r²SCAN+rVV10 elastic constants in the DFT code, with the ions' moves proposed by the learned potential PET-MAD-S 1.6, 4 runs (96 to 104 atoms): 197 to 325 s each on 16 vCPUs (AMD EPYC).", "r²SCAN response to a field in the DFT code, 4 runs (96 to 104 atoms): 18 to 20 s each on one H100.", "r²SCAN+rVV10 force constants in the DFT code, along moves proposed by the learned potential PET-MAD-S 1.6, 4 runs (96 to 104 atoms): 125 to 213 s each on 16 vCPUs (AMD EPYC, Intel Xeon)."]}